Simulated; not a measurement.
{"formula": "HfGe", "space_group": "P6_3/mmc", "property": "Bader charges", "method": {"name": "r²SCAN, with Bader's analysis of the density", "program": "our DFT code", "known_error": "In our tests on over 100 crystals, our DFT code's and VASP's mean charges of an element differed by 0.01 e in the median, and by about 0.3 e at most, in perchlorates, where our DFT code's match a calculation with all the electrons."}, "notes": ["A Bader charge is not an oxidation state: in a salt it's usually smaller, and in an alloy it also counts how the atoms share the space.", "Our own script averages the atoms' charges, and gives any maximum of the density on a bond between two like atoms of a non-metal or metalloid to those atoms.", "Electrons between the atoms, as in an electride, count as an atom's unless the density has a maximum there.", "The values leave out spin–orbit coupling."], "caution": "The crystal's structure or ground state is in some doubt; see the notes after the results.", "structure": {"cell": {"a": 4.014, "c": 5.635}, "sites": [["Hf", "2c", "1/3", "2/3", 0.25], ["Ge", "2a", 0, 0, 0]], "relaxed_in": "r²SCAN", "starting_structure": "a calculated one from the Open Quantum Materials Database"}, "values": {"mean_charges_e": {"Hf": 1.56, "Ge": -1.56}, "mean_basin_volumes_Å3": {"Hf": 15.3, "Ge": 24.0}}, "ground_state": {"method": "r²SCAN", "program": "our DFT code", "energy_above_hull_meV_per_atom": 38, "magnetic_order": "none"}, "notes_on_the_results": {"notes": ["The remaining notes are on the crystal's structure and ground state.", "Another structure of this formula, one built by analogy with a form of ZrGe, in space group Pnma, lies 35 meV per atom below the crystal.", "Spin–orbit coupling takes the ground state's density of states at the Fermi level from 0.12 to 0.09 per eV per atom."]}, "run_times": {"this_property": ["Our DFT code, r²SCAN single point with Bader charges (4 atoms, 3,468 k-points): 22 s on 4 vCPUs (AMD EPYC)."]}}